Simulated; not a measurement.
{"property": "migration barrier, by several methods", "host": "Al2O3", "host_structure": "corundum", "defect": "interstitial Zr", "charge": 2, "unpaired_electrons": 0, "definition": "The highest point of the lowest path that was found on which the guest can travel without end in at least one direction, counted from the defect's lowest form (a form is a relaxed local minimum), at a fixed charge and spin. As for diffusion in equilibrium, the path needn't pass through that form, though a guest that starts there has to get out of it first. The guest may take a host atom's site while that atom stays beside it (within 3.3 Å for the lowest form, unless the path has a lower one, and about 4.7 Å on the way, or 0.3 Å more in the larger cell). It leaves out the energy to form the defect, and any trapping at others. That path is r²SCAN's, for travel along [0 0 1]. A rough first look in r²SCAN tried the charges +4, +3 and +2. This one was taken as the lowest of those over part of the gap. It needn't be the stable one at a given Fermi level.", "in_every_method": "The structures are r²SCAN's, in fixed supercells on the host's r²SCAN lattice, and the other methods' values are at those. A method shares the doubts of those that it builds on. There is no zero-point, thermal or spin–orbit term, and the two functionals have no added dispersion term. The values are for supercells with no spin polarisation, and a state with opposite moments on two parts of the defect can be lower. A charged cell has a uniform background, and no correction, which would nearly cancel in a barrier.", "check_against_measurements": "The only measured barriers of interstitials in oxides were of H, Li and He in TiO₂, SnO₂ and In₂O₃. The methods agreed far better with each other than with those. The search can miss a lower form or path, which no later method would mend, and a measured barrier can include trapping or be along a harder direction.", "methods": [{"method": "r²SCAN", "program": "dft", "how": "Plane-wave PAW DFT, on the host's r²SCAN lattice, with the supercell fixed and all atoms free. Forms were relaxed from many starts and joined by climbing-image elastic bands, in r²SCAN at 420 eV, in 80 sites with one mean-value k-point. The search then went on from its low forms and hops in 270 sites with the Γ point. In all it took 275 relaxations and 264 bands in r²SCAN. r²SCAN's barrier is from single points on the deciding structures, at 520 eV with one mean-value k-point. Those runs were made earlier, and aren't among the times below.", "known_error": "It missed 5 measured barriers in oxides by 0.42 eV on average (at worst 1.16 too low).", "barrier_eV": 2.94}, {"method": "HSE06", "program": "dft", "how": "r²SCAN's value, plus the change from r²SCAN to HSE06 in self-consistent single points, in 80 sites at 520 eV with one mean-value k-point.", "known_error": "It missed 5 measured barriers in oxides by 0.44 eV on average (at worst 1.17 too low).", "doubts": ["Some of these results are doubtful; see the notes after them."], "barrier_eV": 2.86, "notes_on_the_results": {"doubts": ["r²SCAN's value in the smaller cell, where this and the later corrections are taken, differs from the larger cell's by 0.22 eV."]}}, {"method": "RPA+ on r²SCAN's orbitals", "program": "dft", "how": "r²SCAN's value, plus the change from r²SCAN to exact exchange with random-phase correlation and a local short-range correction, evaluated once on r²SCAN's orbitals. That is for the whole cell of 80 sites at 500 eV, without the cores' correlation, at the one k-point (½, ½, 0).", "known_error": "It missed 5 measured barriers in oxides by 0.47 eV on average (at worst 1.16 too low). Another k-point moved its change by up to 0.24 eV in a test with a small gap, and by 0.03 or less in four others.", "barrier_eV": 2.92, "each_run_with_its_scf": ["5.7 minutes on 32 vCPUs, with 14 GiB", "5.9 minutes on 32 vCPUs, with 14 GiB"]}, {"method": "RPA+ on HSE06's orbitals", "program": "dft", "how": "HSE06's value, plus the change from HSE06 to exact exchange with random-phase correlation and a local short-range correction, evaluated once on HSE06's orbitals. That is for the whole cell of 80 sites at 500 eV, without the cores' correlation, at the one k-point (½, ½, 0).", "known_error": "It missed 5 measured barriers in oxides by 0.47 eV on average (at worst 1.16 too low). Other k-points moved its change by up to 0.05 eV in five hops in Si and Ge.", "barrier_eV": 2.93, "each_run_with_its_scf": ["9.1 minutes on 32 vCPUs, with 20 GiB", "6.3 minutes on 32 vCPUs, with 20 GiB"]}, {"method": "CCSD(T) embedded in RPA+", "program": "dft", "how": "The value in RPA+ on HSE06's orbitals, plus the change when coupled cluster with singles, doubles and perturbative triples replaces it for a region around the defect, in the same cell and at the same k-point. It keeps about 8 to 11 virtual natural orbitals for each occupied one, with an MP2 correction for more. The rest of the crystal stays in RPA+.", "known_error": "It missed 5 measured barriers in oxides by 0.46 eV on average (at worst 1.13 too low). A larger region or more virtual orbitals moved it by up to 0.03 eV in five simple closed-shell hops.", "why_null": "It wasn't run, since a region of whole shells, with all the nearest neighbours of the atoms that change, would have over about 48 occupied orbitals, the limit that was set for these machines' memory.", "barrier_eV": null}], "structures": {"about": "r²SCAN's places in the smaller cell, in Å, of the atoms near the change, at the minimum and then at the saddle, where like atoms are paired by nearness. The saddle needn't lie beside the minimum, so the arrows needn't show a single hop, and an atom's periodic image may be nearer to the guest than the place that is shown.", "unit_cell_ang": [[4.759, 0.0, 0.0], [-2.379, 4.121, 0.0], [0.0, 0.0, 12.995]], "supercell_ang": [[4.759, 8.242, 0.0], [-4.759, 8.242, 0.0], [0.0, -5.495, 8.663]], "atoms": ["Zr 0.00 0.00 0.00 → -0.10 0.00 -0.61", "Al 0.00 0.00 -2.47 → 0.88 -0.18 -2.80", "Al 2.45 -1.42 -2.37 → 2.50 -1.49 -0.78", "O 0.81 -1.27 -3.66 → 0.73 -1.44 -3.93", "O 1.67 0.10 -1.61 → 1.94 0.10 -1.44", "O 4.04 -1.50 -1.54 → 4.12 -1.46 -1.51", "O 0.70 1.34 -3.66 → 0.79 1.37 -3.68", "O 1.46 -2.79 -1.62 → 1.47 -2.77 -1.53", "O -0.76 -1.49 -1.62 → -0.83 -1.73 -1.53", "O -0.92 1.40 -1.62 → -1.02 1.62 -1.51", "O 3.14 -2.91 0.64 → 3.12 -2.73 0.51", "O 3.10 -2.62 -3.71 → 3.14 -2.68 -3.84", "O -1.51 -0.07 -3.66 → -1.65 -0.11 -3.76", "O 3.10 -0.11 -3.71 → 3.02 0.00 -3.79", "O 0.92 -1.65 0.62 → 0.96 -1.44 0.54", "O -1.88 0.03 0.62 → -1.66 0.12 0.78", "O 0.97 1.62 0.62 → 0.83 1.34 0.77", "O 3.25 -0.01 0.60 → 3.25 -0.11 0.58", "Al 0.00 0.00 -4.85 → -0.19 -0.05 -4.88", "Al 2.45 1.39 -2.88 → 2.62 1.48 -2.86", "Al 0.00 0.00 2.46 → -0.08 0.11 2.08", "Al 2.43 -1.43 1.49 → 2.38 -1.40 1.70", "Al 2.38 -1.35 -5.03 → 2.38 -1.40 -4.93", "Al 2.41 -4.12 -0.71 → 2.41 -4.18 -0.72", "Al 4.76 -2.75 -2.84 → 4.63 -2.70 -2.89", "Al 4.76 -2.75 -0.19 → 4.87 -2.75 -0.24", "Al -0.02 -2.81 -2.88 → -0.02 -2.82 -2.88", "Al -2.51 1.43 -0.24 → -2.44 1.46 -0.19", "Al 4.75 -0.02 -0.71 → 4.87 0.01 -0.74", "Al 0.00 2.83 -2.37 → 0.00 2.82 -2.39", "Al -2.45 -1.41 -2.37 → -2.41 -1.43 -2.42", "Al -2.43 1.43 -2.88 → -2.36 1.38 -2.89", "Al 2.49 1.46 -0.24 → 2.44 1.43 -0.15", "Al 0.02 -2.89 -0.24 → -0.03 -2.89 -0.23", "O 4.03 -3.99 -1.54 → 4.03 -3.96 -1.55", "O -3.15 0.13 -1.62 → -3.02 0.10 -1.56", "O 1.68 2.67 -1.62 → 1.67 2.59 -1.55", "O 1.47 -0.03 -5.93 → 1.38 -0.06 -5.93", "Al -2.46 -1.39 1.49 → -2.41 -1.37 1.50", "Al 0.02 2.83 1.49 → 0.00 2.82 1.51", "O 3.85 1.37 -1.56 → 3.93 1.41 -1.53"]}, "run_times": ["r²SCAN single point, in the DFT code, 2 runs (81 atoms): 8 to 10 s each on 16 vCPUs (AMD EPYC).", "HSE06 single point, in the DFT code, 2 runs (81 atoms): 20 to 22 s each on 16 vCPUs (AMD EPYC).", "RPA+ single point on r²SCAN's orbitals, in the DFT code, 2 runs (81 atoms): 345 to 358 s each on 32 vCPUs (AMD EPYC).", "RPA+ single point on HSE06's orbitals, in the DFT code, 2 runs (81 atoms): 379 to 548 s each on 32 vCPUs (AMD EPYC, Intel Xeon)."]}